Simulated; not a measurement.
{"formula": "GaBr2", "space_group": "R3c", "property": "relaxed structure and formation energy", "method": {"name": "r²SCAN+rVV10", "program": "dft"}, "notes": ["A learned potential took the relaxation's first steps, and DFT finished it. No distortion of lower symmetry was looked for, except any that an order of spins or orbitals brings, so the crystal may be unstable against one.", "The hull is built from a list of measured and predicted phases of these elements, in the same method. Most of those were relaxed by a learned potential and then loosely by DFT, which in a few left the potential's cell as it was.", "A label such as Ga1 counts that element's sites, in the structure's order.", "A real form can lie above another if it is made at high pressure or temperature. DFT can also misrank two forms, as r²SCAN puts rutile above anatase, and hcp Co above bcc.", "The gap of a halide in r²SCAN+rVV10 is typically 25 to 35% too narrow, by our tests."], "structure": {"cell": {"a": 21.228, "c": 8.532}, "sites": [["Ga", "18b", 0.0171, 0.1998, 0], ["Ga", "18b", 0.0088, 0.2162, 0.4617], ["Br", "18b", 0.0452, 0.4926, 0.815], ["Br", "18b", 0.0493, 0.119, 0.8895], ["Br", "18b", 0.0691, 0.3943, 0.4784], ["Br", "18b", 0.202, 0.4521, 0.8298]], "relaxed_in": "r²SCAN+rVV10", "before_relaxation": {"source": "a calculated one from the Materials Project", "space_group": "R3c", "cell": {"a": 21.786, "c": 8.669}, "sites": [["Ga", "18b", 0.0162, 0.2011, 0], ["Ga", "18b", 0.016, 0.2185, 0.4514], ["Br", "18b", 0.0457, 0.4907, 0.8121], ["Br", "18b", 0.0491, 0.1227, 0.8928], ["Br", "18b", 0.0722, 0.3963, 0.4766], ["Br", "18b", 0.1975, 0.4507, 0.8314]]}}, "values": {"formation_energy_eV_per_atom": -0.814, "energy_above_hull_meV_per_atom": 24, "cohesive_energy_eV_per_atom": 2.81, "band_gap_eV": 3.54, "gap_is_direct": false, "least_direct_gap_eV": 3.64, "density_g_per_cm3": 4.12, "volume_Å3_per_atom": 30.83, "magnetic_order": "none", "dimensions_of_bonding": 3, "is_polar": true, "nearest_neighbours_Å": {"Ga–Br": 2.34}, "neighbours": {"Ga1": "4 Br at 2.34 Å [GaBr₄ tetrahedron, angles 106 to 113°]", "Ga2": "7 Br at 3.00 to 3.44 Å [1 more Br at 3.60 Å]", "Br1": "3 Ga (1 at 2.34, 1 at 3.33 and 1 at 3.44 Å)", "Br2": "2 Ga at 2.34 and 3.00 Å (93° apart)", "Br3": "3 Ga (1 at 2.34, 1 at 3.23 and 1 at 3.33 Å)", "Br4": "3 Ga (1 at 2.34, 1 at 3.17 and 1 at 3.37 Å)"}, "shortest_distances_of_other_pairs_Å": {"Ga–Ga": 3.89}, "lowest_mixture_of_other_formulas": [{"formula": "Ga3Br7", "space_group": "Pna2_1", "share_of_atoms": 0.952, "formation_energy_eV_per_atom": -0.853, "structure_is_by_analogy": true}, {"formula": "Ga", "share_of_atoms": 0.048}], "energy_above_that_mixture_meV_per_atom": -2}, "measured": ["Measured on Ga2Br4 (phase not stated): density 3.471 g/cm³.", "Measured on Ga(GaBr4) (phase not stated): density 3.46 g/cm³."], "notes_on_the_results": {"notes": ["Through its 4 Br, Ga1 shares edges with 2 Ga, and corners with 3 Ga (Ga–Br–Ga 110 to 134°). Through its 7 Br, Ga2 shares edges with 2 Ga, and corners with 9 Ga.", "The crystal's strongest bonds, judged by their lengths, formed chains before its relaxation, and now form a three-dimensional network. A bond that joins them, Ga–Br, has shortened from 3.67 to 3.37 Å.", "The formation energy is relative to α-Ga and solid Br₂.", "The crystal lies 24 meV per atom above another structure of this formula, one from Alexandria in space group C2/m. That structure has a formation energy of −0.838 eV per atom and 31.5 Å³ per atom, and is listed with 6 atoms in its primitive cell. On its own mesh of k-points, that structure's gap is 2.8 eV in r²SCAN+rVV10.", "The relaxed crystal is itself among the listed phases, one from the Materials Project, and the Materials Project or the COD lists a sample in its space group.", "No moments survive from a start with parallel spins.", "The band gap is indirect, from Γ to a point near k = (0.33, 0.67, 0.28). The least direct gap lies at the zone-boundary point k = (0.5, 0.5, 0). Here k is in the reciprocal axes of the conventional cell."], "on_the_method": {"known_error": "On compounds with a large volume per atom in our tests, it missed measured formation enthalpies by 0.06 eV per atom and volumes by 1.7% on average. Its competing phases and elements may have used any of our builds. Put on one zero, their energies agreed within 0.13 meV per atom in nine of ten, but about one magnetic run in fifty ended in another state."}}, "run_times": {"relaxation_and_ground_state": ["The learned potential PET-MAD, first guess at the structure, which DFT may not use (36 atoms): 14 s on 4 vCPUs (AMD EPYC).", "r²SCAN+rVV10 single point (36 atoms, 3×3×3 k-mesh, spin-polarised): 31 s on 16 vCPUs (AMD EPYC).", "r²SCAN+rVV10 relaxation, 2 runs (36 atoms): 32 s (3×3×3 k-mesh, 8 steps) and 32 s (45 k-points, 2 steps) on 16 vCPUs (AMD EPYC).", "r²SCAN+rVV10 single point with band energies, 3 runs (36 atoms, 3×3×3 k-mesh): from 22 s (bands at 12 k-points) to 56 s (bands at 33 k-points) on 16 vCPUs, summing to 2.1 min.", "Together these used 60 vCPU-minutes."]}}